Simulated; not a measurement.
{"property": "adsorption energy", "adsorbate": "HNEt2", "adsorbate_name": "diethylamine", "adsorbate_formula": "C4H11N", "surface": "α-quartz SiO₂(0001) with 9.7 geminal silanols per nm²", "series": ["Adsorption of the secondary amines on α-quartz SiO₂(0001) with 9.7 geminal silanols per nm², changing the alkyl groups", "Adsorption of HNEt2 on hydroxylated SiO₂, changing its form and face"], "definition": "The energy of the slab with one adsorbate, less those of the relaxed clean slab and the free adsorbate, so that a negative one means binding. It has no zero-point, thermal or spin–orbit term.", "method": "Plane-wave PAW DFT, with a dipole correction and Gaussian smearing of 0.01 eV, extrapolated to none. r²SCAN+rVV10 relaxed the slabs at a cutoff of 570 eV with the Γ point. rev-vdW-DF2, RPBE-D3, HSE06-D3 and ωB97M-V are self-consistent single points on those structures, at 510 eV (570 for ωB97M-V). D3 is the dftd3 library's, with zero damping for RPBE and Becke–Johnson damping for HSE06. The free adsorbate is in a box, at Γ, relaxed from a conformer that the learned potential OrbMol chose. The DFT code's cutoffs are the middle of a smooth edge, and its single points have its search for lower electronic states. The slab's runs have no spin, and that with the adsorbate was tested for a magnetic state.", "slab": "The slab was cut from the bulk crystal, with five planes of Si. Its lowest layers are held at the bulk's places, and their cut bonds are capped with OH. Its top was annealed with the learned potential PET-MAD-S 1.6, and r²SCAN+rVV10 then chose among several forms. Its cell has 35 Si, 84 O and 28 H, and one adsorbate on one side, which is 0.70 per nm².", "search": "The learned potential PET-MAD with D3 and another learned potential proposed poses from 240 starts and 48 further moves. DFT took a few steps in 13 trials, and went on to relax 9. The search was for the whole molecule, and didn't look for its reactions, whose products may lie much lower. Starts were put in contact, so a barrier may lie between the gas and a structure here.", "known_errors": "Against 14 measured energies of small molecules on hydroxylated silica, r²SCAN+rVV10 failed our check. It missed them by 0.51 eV on average (95% of their mean), mostly binding too strongly, and changes between like cases by 0.30 eV (326%). The other methods' errors in the energies were 83% in rev-vdW-DF2, 78% in RPBE-D3, 101% in HSE06-D3 and 93% in ωB97M-V. All but one of those cases set a powder against the best site of a small patch of glass, which has deep hollows and strained Si. They leave out additions across a Si–O bond, by a rule made after the first results. On quartz, the one crystal, r²SCAN+rVV10's error was 5%. In 76 adsorptions of molecules on silicon and, less often, its oxide and nitride, mostly weak ones, the mean differences from our values corrected to CCSD(T) were 8% (0.05 eV) for r²SCAN+rVV10, 10% for rev-vdW-DF2, 12% for ωB97M-V, 15% for RPBE-D3 and 17% for HSE06-D3. In 70 random cases, two searches that were at least as thorough as this one differed by over 0.05 eV in five (by up to 1.2 eV, or about 50%), and in a sixth only one of them found a minimum with the molecule whole. So a lower structure is missed in a few per cent or more. In 25 cases, 1.3 to 2 times the area moved the energy by 0.02 eV on average (1%), and 0.19 at most. In 27 cases on nine crystalline faces, a slab half as thick again moved it by 0.01 eV on average (1%) and 0.08 at most, but on rutile TiO₂(110) the thickness moved it by up to 0.3 eV (12%).", "adsorption_energy_eV": {"r²SCAN+rVV10": -0.83, "rev-vdW-DF2": -0.77, "RPBE-D3": -0.72, "HSE06-D3": -0.78, "ωB97M-V": -0.72}, "agreement": "The 5 functionals agree on the sign. They span 0.11 eV, or 13% of r²SCAN+rVV10's value.", "lower_product_from_another_start": {"about": "So in r²SCAN+rVV10 the whole adsorbate is at best metastable. The barrier to this wasn't calculated and may be high, and other products may lie lower.", "binding": "It has become C4H12N (with H from the slab, with no bond to the surface). Within the slab 1 O–H bond opened.", "energy_from_the_same_zero_eV": {"r²SCAN+rVV10": -0.98, "rev-vdW-DF2": -0.92, "RPBE-D3": -0.85, "HSE06-D3": -0.91, "ωB97M-V": -0.83}}, "log10_of_the_desorption_rate_per_s": {"about": "Only an estimate, which takes the binding energy for the barrier. Its prefactor of 1e16 per second is assumed, and could be off by two or three powers of ten. Each 0.1 eV of error in the energy is about another, and r²SCAN+rVV10 mostly binds too strongly, so the true rate is probably higher, and may lie outside the range. A reaction may come first.", "150 °C": {"r²SCAN+rVV10": 6, "range_over_the_functionals": [6, 7]}, "300 °C": {"r²SCAN+rVV10": 9, "range_over_the_functionals": [9, 10]}}, "in_r²SCAN+rVV10": {"geometry": {"about": "A bond here is a distance within 0.4 Å of the sum of two covalent radii, or 0.3 Å with H.", "binding": "No atom of it is within bonding distance of the surface. It accepts 1 hydrogen bond.", "hydrogen_bonds_ang": [{"surface O–H···N": 1.48}], "height_of_its_lowest_C_over_the_outermost_O_ang": 2.23, "its_most_changed_bonds_free_and_adsorbed_ang": {"C–N": [[1.455, 1.477], [1.455, 1.473]], "C–H": [[1.105, 1.093], [1.095, 1.089], [1.105, 1.099], [1.095, 1.098]]}, "largest_move_in_the_slab_but_for_H_ang": {"O": 0.28}, "shortest_distance_to_its_periodic_images_ang": 7.11}, "parts_of_the_energy_eV": {"straining_the_slab": 0.58, "straining_the_adsorbate": 0.06, "joining_the_two_in_those_shapes": -1.47}, "rVV10's_term_within_the_whole_eV": -0.31, "bader_charges_e": {"net_on_the_adsorbate's_atoms": 0.13, "at_its_closest_bonds_before_and_after": {"surface H (which had bonds to 1 O)": [0.64, 0.62], "adsorbate N (which had bonds to 2 C and 1 H)": [-1.04, -1.05]}}, "dipole_of_the_free_adsorbate_debye": 0.85, "shift_of_the_vacuum_level_on_adsorption_eV": -0.87, "structure": {"about": "In Å, from the slab's nearest atom, with z along the outward normal.", "cell_ang": [[12.878, 0.0, 0.0], [-6.439, 11.153, 0.0], [0.0, 0.0, 30.0]], "adsorbate": ["C -1.02 -2.52 1.09", "C -1.47 -1.17 1.60", "N -0.41 -0.17 1.41", "C -0.72 1.18 1.92", "C -1.82 1.85 1.13", "H -0.82 -2.47 0.02", "H -0.12 -2.86 1.60", "H -1.80 -3.27 1.24", "H -2.35 -0.84 1.04", "H -1.75 -1.22 2.67", "H 0.43 -0.51 1.88", "H 0.20 1.76 1.85", "H -1.00 1.12 2.98", "H -1.94 2.89 1.46", "H -1.58 1.87 0.06", "H -2.78 1.36 1.24"], "nearest_atoms_of_the_slab": ["H 0.00 0.00 0.00", "O -3.07 -0.47 -1.26", "H 0.60 1.84 -1.16", "H 1.39 -2.90 -1.14", "O 0.35 0.26 -0.98", "H -3.46 -1.36 -1.22", "O -1.41 -3.06 -2.50", "O -2.33 1.66 -2.51", "H 0.08 -4.84 -1.06", "O -4.52 1.80 -1.07", "O -3.63 -3.14 -1.03", "O 1.79 -2.01 -1.23", "O 0.91 2.78 -1.27", "O 1.04 -4.65 -1.03", "H -1.74 4.71 -1.04", "Si -3.63 0.81 -2.03", "Si -2.65 -3.98 -2.04", "O -1.90 -5.23 -1.32", "H -4.13 3.48 -1.15", "Si 1.10 -0.74 -1.98", "O -0.79 4.90 -1.02", "Si 0.14 3.98 -2.02", "H -5.47 1.60 -1.06", "O -3.73 4.36 -1.29", "H -4.58 -3.35 -1.08", "O 0.13 -1.12 -3.23", "H -2.31 -6.10 -1.15", "Si -0.92 -2.20 -3.78"]}}, "orbital_levels_from_the_vacuum_eV": {"about": "A thin slab's edges differ from a thick crystal's, and may be those of either face. An empty level within 1.2 eV of the vacuum is left out.", "r²SCAN+rVV10": {"clean_slab_over_the_whole_zone": {"highest_filled": -8.37, "lowest_empty": -1.91}, "free_adsorbate": {"highest_filled": -5.28}, "with_the_adsorbate_on_the_mesh": {"highest_filled": -6.49, "shares_of_those_on_the_adsorbate": [0.71]}}, "HSE06": {"clean_slab_over_the_whole_zone": {"highest_filled": -9.29, "lowest_empty": -1.64}, "free_adsorbate": {"highest_filled": -6.04}, "with_the_adsorbate_on_the_mesh": {"highest_filled": -7.22, "shares_of_those_on_the_adsorbate": [0.72]}}}, "runs_below": "They are those on the slab with its adsorbate, and any that ran out of memory. The references' had like inputs, and are left out with their warnings. The first steps were stopped after six on purpose, which the DFT code can call a failure.", "run_times": ["relaxations with a learned potential, and not DFT (163 atoms): 52 s on one shared H100.", "search for poses with the learned potential PET-MAD-S 1.6.0 and D3 (163 atoms): 2,281 s on 16 vCPUs (AMD EPYC).", "r²SCAN+rVV10 first steps from several poses in the DFT code, 4 runs (163 atoms): 231 to 405 s each on 8 vCPUs (AMD EPYC).", "r²SCAN+rVV10 relaxation, 9 runs (163 atoms): 35 to 246 s each on 8 vCPUs (AMD EPYC).", "r²SCAN+rVV10 single point, 3 runs (163 atoms): 116 to 474 s each on 8 vCPUs (AMD EPYC, Intel Xeon).", "rev-vdW-DF2 and RPBE single points, 2 runs (163 atoms): 44 to 89 s each on 8 vCPUs (AMD EPYC, Intel Xeon).", "HSE06 single point, 2 runs (163 atoms): 424 to 685 s each on 8 vCPUs (AMD EPYC, Intel Xeon).", "run in the DFT code that needed more memory, 2 runs: 314 to 484 s each on 8 vCPUs (AMD EPYC).", "ωB97M-V single point, 2 runs (163 atoms): 475 to 1,264 s each on 16 vCPUs (AMD EPYC, Intel Xeon)."]}